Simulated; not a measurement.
{"formula": "Cr2SnTeO8", "space_group": "Cmmm", "property": "effective masses", "method": {"name": "r²SCAN+U without spin–orbit coupling or phonons, as the bare bands' conductivity masses, averaged over each edge's carriers at 300 K", "program": "The DFT code and BoltzTraP2 26.3.1"}, "notes": ["A carrier's mass is the harmonic mean over directions.", "The distance to the next band is the least at one k-point, among the states within 0.1 eV of the edge.", "The masses are averaged over magnetic domains.", "The moments are held in their order, which a real crystal may have lost at 300 K. Another order, even of nearly the same energy, can halve or double a heavy mass.", "These masses can depend strongly on the U, and with the same U two codes differed by a quarter in one of our tests. Real carriers in such a crystal may hop as small polarons, which are left out.", "The remaining notes are on the crystal's structure and ground state.", "In our tests on oxides, the gap in r²SCAN with a U missed measured ones by 0.5 eV on average, and was about as often too wide as too narrow.", "r²SCAN+U can choose the wrong magnetic order, or give one to a crystal that really has none."], "caution": "Some of these results are doubtful; see the notes after them.", "structure": {"cell": {"a": 6.409, "b": 6.563, "c": 6.199}, "sites": [["Cr", "4k", 0, 0, 0.2492], ["Sn", "2b", 0.5, 0, 0], ["Te", "2c", 0.5, 0, 0.5], ["O", "4g", 0.1885, 0, 0], ["O", "4h", 0.2008, 0, 0.5], ["O", "8n", 0, 0.3051, 0.2651]], "relaxed_in": "r²SCAN+U (U = 1 eV on Cr)", "starting_structure": "a calculated one from the Alexandria database"}, "values": {"electron_mass_mₑ": 0.65, "electron_masses_by_direction_mₑ": {"along b": 0.5, "along a": 0.66, "along c": 0.89}, "electron_density_of_states_mass_mₑ": 0.65, "effective_density_of_conduction_states_at_300_K_per_cm3": 1.3e+19, "distance_to_the_next_conduction_band_of_its_spin_eV": 1.41, "hole_mass_mₑ": 11, "hole_masses_by_direction_mₑ": {"along a": 7.9, "along c": 10, "along b": 18}, "hole_density_of_states_mass_mₑ": 13, "effective_density_of_valence_states_at_300_K_per_cm3": 1.2e+21, "distance_to_the_next_valence_band_of_its_spin_eV": 0.17}, "ground_state": {"method": "r²SCAN+U", "program": "dft", "energy_above_hull_meV_per_atom": 44, "magnetic_order": "antiferromagnetic"}, "notes_on_the_results": {"notes": ["The gap of these bands, 1.44 eV, is well under HSE06's, 2.75, but HSE06 can overstate the gaps of such compounds, so either may be the nearer.", "The magnetic cell is twice as large as the crystal's primitive cell. That folds the bands, so the next band can be the same one, brought from another wavevector."], "on_the_method": {"known_error": "We have no test on magnets or on bands as narrow as its holes', whose masses depend strongly on the functional and the U, and whose real carriers often hop as small polarons."}}, "run_times": {"this_property": ["r²SCAN+U single point with band energies, 6 runs (24 atoms, 150 k-points, spin-polarised): from 13 s (bands at 1 k-point) to 89 s (bands at 279 k-points) on 16 vCPUs (AMD EPYC), summing to 4.7 min.", "BoltzTraP2, band interpolation and Boltzmann transport (24 atoms, 6 bands, 465 irreducible k-points): 5 s on 4 vCPUs (AMD EPYC).", "Together these used 76 vCPU-minutes."]}}